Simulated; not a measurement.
{"material": "amorphous Zr₀.₆Hf₀.₄O₂ on Ge", "family": "amorphous insulators on silicon, germanium and other cubic channels", "design": {"channel": "Ge", "host": "Zr", "guest": "Hf", "share": 0.4, "nitrogen": 0}, "what": "one cell of amorphous Zr₀.₆Hf₀.₄O₂", "formula": "Hf13Zr20O66", "method": "Quenched from the melt with the learned potential PET-MAD, which also gave the vibrations, and relaxed with its cell in r²SCAN (our DFT code). The gap with vibrations is from one snapshot, so its difference from the gap at rest is noisy. A gap is at Γ. It passes over one filled level for every 20 anions, and up to as many empty ones that are spread over fewer than ten atoms. The optical permittivity is from r²SCAN in VASP.", "check_against_measurements": {"summary": "This method failed its check, against internal photoemission from one group on 12 channels and photoemission from seven groups on silicon. Between channels, a change in the insulator's conduction edge over the channel's valence edge was 0.68 eV off (root mean square), where 0.5 was allowed and predicting no change gives 0.70. A change of insulator was 0.69 eV off for electrons, against 0.64, and 0.87 for holes, against 0.92. Without silica, both were about twice as far off as predicting no change. Against internal photoemission, the conduction edges of insulators other than silica lay 0.5 eV too low on silicon, on average, and 0.5 eV too high on germanium. Barriers for holes were 0.7 eV too high on average, and Al₂O₃'s and HfO₂'s on silicon 0.9 to 2.3 eV too high. Nine of the alloy channels weren't compared, SiGe among them. The channel's gap, which the barrier for electrons subtracts, is unchecked, as are the density, the permittivity and the bonds.", "properties": {}}, "caveats": ["By our own rule, a cell is partly crystallised if its cations' strongest Bragg peak is over half a perfect crystal's. Glassy ones have 0.15 to 0.4 of it, and some lie between.", "The hybrid's gaps of these glasses can miss those of real films by about 2 eV either way. Silica's is 9.9 eV against a measured 8.9 (Afanas'ev and Stesmans, 2000)."], "quench_ps": 13.8, "partly_crystallised": false, "density_g_cm3": 6.36, "optical_permittivity_zz": 4.18, "gap_ev": {"r2scan": 4.328, "hse06": 5.402, "dielectric_dependent_pbe0": 6.066, "dielectric_dependent_pbe0_with_vibrations": 5.687}, "cations": {"Hf": {"anions_around": 6.231, "median_bond_angstrom": 2.1}, "Zr": {"anions_around": 6.55, "median_bond_angstrom": 2.137}}, "largest_force_left_ev_angstrom": 0.054, "structure_from_learned_potential": {"lattice_angstrom": [[11.103, 0.0, 0.0], [0.0, 11.103, 0.0], [0.0, 0.0, 11.103]], "sites_fractional": [["Hf", 0.962, 0.095, 0.7679], ["O", 0.0184, 0.4545, 0.2551], ["O", 0.5434, 0.3906, 0.1133], ["O", 0.5599, 0.5098, 0.8925], ["Hf", 0.9604, 0.8514, 0.3235], ["Zr", 0.8246, 0.3556, 0.96], ["Zr", 0.5362, 0.7455, 0.356], ["Zr", 0.1437, 0.2624, 0.5501], ["O", 0.5536, 0.1276, 0.2244], ["O", 0.5288, 0.3997, 0.3467], ["O", 0.4973, 0.7763, 0.8788], ["Zr", 0.0425, 0.7418, 0.6552], ["O", 0.5793, 0.9018, 0.2766], ["O", 0.7875, 0.4411, 0.7928], ["O", 0.9125, 0.7209, 0.2156], ["Zr", 0.9087, 0.4128, 0.6534], ["Zr", 0.2494, 0.8029, 0.4387], ["O", 0.0033, 0.4048, 0.4843], ["Hf", 0.4233, 0.9994, 0.2861], ["O", 0.3772, 0.6043, 0.0151], ["O", 0.2695, 0.8855, 0.8259], ["O", 0.7715, 0.4158, 0.3281], ["O", 0.681, 0.8835, 0.7445], ["O", 0.2963, 0.1753, 0.6135], ["O", 0.0856, 0.3516, 0.7103], ["Hf", 0.1323, 0.5208, 0.3929], ["O", 0.831, 0.2605, 0.1361], ["O", 0.0581, 0.2399, 0.1539], ["Zr", 0.7755, 0.8581, 0.5638], ["Hf", 0.6322, 0.4622, 0.4733], ["Hf", 0.5139, 0.8434, 0.6997], ["O", 0.8008, 0.1826, 0.3895], ["O", 0.1466, 0.6958, 0.3174], ["O", 0.2374, 0.7918, 0.0277], ["Hf", 0.9327, 0.6305, 0.0655], ["Hf", 0.6589, 0.4928, 0.2099], ["O", 0.9342, 0.2161, 0.9163], ["Zr", 0.6065, 0.3618, 0.772], ["O", 0.1741, 0.6442, 0.5383], ["O", 0.5809, 0.2269, 0.6315], ["Hf", 0.1179, 0.4947, 0.8241], ["O", 0.1308, 0.0672, 0.8445], ["O", 0.3977, 0.1722, 0.3857], ["O", 0.623, 0.0509, 0.4821], ["O", 0.7468, 0.7141, 0.96], ["Zr", 0.9202, 0.3034, 0.2975], ["Zr", 0.901, 0.0955, 0.0634], ["O", 0.3941, 0.6658, 0.4454], ["O", 0.3626, 0.808, 0.2638], ["O", 0.4447, 0.3122, 0.8367], ["O", 0.6581, 0.6112, 0.3804], ["O", 0.089, 0.2102, 0.3807], ["Zr", 0.1488, 0.4001, 0.1221], ["O", 0.1819, 0.8721, 0.5947], ["O", 0.2162, 0.4094, 0.9528], ["Zr", 0.7473, 0.169, 0.5598], ["Hf", 0.5799, 0.6588, 0.9859], ["O", 0.8793, 0.2314, 0.6788], ["O", 0.7507, 0.0146, 0.1131], ["O", 0.8357, 0.0176, 0.6267], ["O", 0.9558, 0.7915, 0.4946], ["O", 0.2516, 0.4949, 0.2511], ["O", 0.9822, 0.4718, 0.9532], ["O", 0.2996, 0.5286, 0.7741], ["O", 0.2503, 0.4219, 0.5011], ["O", 0.1388, 0.6848, 0.8208], ["Zr", 0.8291, 0.8318, 0.849], ["O", 0.2937, 0.0663, 0.188], ["Hf", 0.4599, 0.1151, 0.5476], ["Hf", 0.2295, 0.0156, 0.6977], ["O", 0.0805, 0.1048, 0.6223], ["Zr", 0.7192, 0.0371, 0.2834], ["O", 0.0093, 0.8889, 0.7668], ["Zr", 0.3489, 0.5545, 0.5975], ["O", 0.68, 0.2684, 0.9007], ["O", 0.4267, 0.9971, 0.6858], ["O", 0.3835, 0.7187, 0.6825], ["Zr", 0.1249, 0.0826, 0.2425], ["O", 0.5969, 0.7966, 0.5371], ["O", 0.7812, 0.5092, 0.0805], ["Zr", 0.1137, 0.8954, 0.9342], ["O", 0.0662, 0.0008, 0.0764], ["O", 0.7505, 0.3708, 0.565], ["O", 0.9694, 0.7759, 0.9688], ["O", 0.9969, 0.5645, 0.6953], ["O", 0.8515, 0.7441, 0.6878], ["O", 0.8684, 0.0013, 0.9017], ["O", 0.5208, 0.4863, 0.6124], ["Hf", 0.3155, 0.7088, 0.8621], ["O", 0.1131, 0.5952, 0.0889], ["O", 0.7895, 0.8931, 0.3805], ["Zr", 0.4516, 0.2751, 0.2379], ["O", 0.3221, 0.3122, 0.1197], ["O", 0.9319, 0.0325, 0.2561], ["Zr", 0.4047, 0.4111, 0.9713], ["O", 0.57, 0.6526, 0.1718], ["O", 0.1325, 0.9272, 0.3451], ["Zr", 0.2614, 0.6753, 0.1628], ["O", 0.3823, 0.9452, 0.4546]]}, "structure_after_r2scan": {"lattice_angstrom": [[11.121, -0.081, -0.09], [-0.081, 11.034, -0.135], [-0.09, -0.135, 11.069]], "sites_fractional": [["Hf", 0.9695, 0.1017, 0.7686], ["O", 0.0145, 0.4541, 0.2547], ["O", 0.5317, 0.3742, 0.104], ["O", 0.552, 0.507, 0.8952], ["Hf", 0.9664, 0.852, 0.3238], ["Zr", 0.8168, 0.3542, 0.955], ["Zr", 0.5332, 0.7336, 0.365], ["Zr", 0.1488, 0.2687, 0.5551], ["O", 0.5544, 0.106, 0.2079], ["O", 0.5278, 0.3715, 0.3347], ["O", 0.5066, 0.773, 0.8824], ["Zr", 0.0418, 0.7486, 0.6545], ["O", 0.5816, 0.8922, 0.2868], ["O", 0.774, 0.4402, 0.7844], ["O", 0.9089, 0.7232, 0.2121], ["Zr", 0.9057, 0.4192, 0.6524], ["Zr", 0.2494, 0.8046, 0.4446], ["O", 0.0046, 0.4067, 0.4833], ["Hf", 0.4244, 0.9853, 0.2849], ["O", 0.3743, 0.6062, 0.0204], ["O", 0.2782, 0.8956, 0.8349], ["O", 0.7707, 0.4114, 0.316], ["O", 0.6851, 0.8933, 0.7488], ["O", 0.305, 0.1779, 0.6091], ["O", 0.0876, 0.366, 0.71], ["Hf", 0.1295, 0.5223, 0.3943], ["O", 0.8264, 0.2574, 0.1309], ["O", 0.0513, 0.2372, 0.1577], ["Zr", 0.7735, 0.8685, 0.5617], ["Hf", 0.6167, 0.434, 0.4769], ["Hf", 0.5195, 0.8474, 0.7033], ["O", 0.7945, 0.1731, 0.3846], ["O", 0.1399, 0.6985, 0.3198], ["O", 0.2389, 0.7954, 0.0314], ["Hf", 0.9187, 0.6355, 0.0577], ["Hf", 0.6452, 0.4794, 0.2105], ["O", 0.937, 0.2228, 0.9183], ["Zr", 0.593, 0.363, 0.7737], ["O", 0.1717, 0.647, 0.5427], ["O", 0.5833, 0.2495, 0.6057], ["Hf", 0.1124, 0.5091, 0.829], ["O", 0.1374, 0.0745, 0.8492], ["O", 0.421, 0.157, 0.3841], ["O", 0.6343, 0.0323, 0.5209], ["O", 0.7528, 0.7135, 0.9592], ["Zr", 0.9137, 0.3054, 0.2978], ["Zr", 0.9105, 0.0989, 0.0635], ["O", 0.3867, 0.664, 0.4492], ["O", 0.3611, 0.802, 0.2657], ["O", 0.4335, 0.3072, 0.8353], ["O", 0.6362, 0.5861, 0.388], ["O", 0.0994, 0.2129, 0.3847], ["Zr", 0.1405, 0.3987, 0.121], ["O", 0.1876, 0.8796, 0.5994], ["O", 0.2022, 0.4097, 0.9508], ["Zr", 0.7554, 0.1704, 0.559], ["Hf", 0.5875, 0.6549, 0.9913], ["O", 0.8855, 0.2382, 0.6795], ["O", 0.7638, 0.9988, 0.1068], ["O", 0.8492, 0.0227, 0.6286], ["O", 0.9614, 0.7977, 0.4941], ["O", 0.2443, 0.4985, 0.2501], ["O", 0.9658, 0.4793, 0.9432], ["O", 0.2998, 0.5342, 0.7839], ["O", 0.2517, 0.4264, 0.5009], ["O", 0.1441, 0.6971, 0.8198], ["Zr", 0.8319, 0.837, 0.8485], ["O", 0.3046, 0.0834, 0.1937], ["Hf", 0.466, 0.1109, 0.5496], ["Hf", 0.2385, 0.0239, 0.705], ["O", 0.0892, 0.1118, 0.6277], ["Zr", 0.7199, 0.0262, 0.2705], ["O", 0.0135, 0.8956, 0.7681], ["Zr", 0.3466, 0.5585, 0.6052], ["O", 0.6762, 0.2605, 0.8879], ["O", 0.4327, 0.0013, 0.6933], ["O", 0.3832, 0.7253, 0.6864], ["Zr", 0.1302, 0.0867, 0.2474], ["O", 0.5988, 0.7876, 0.5418], ["O", 0.7618, 0.5082, 0.0738], ["Zr", 0.1193, 0.9001, 0.9338], ["O", 0.0758, 0.0065, 0.0771], ["O", 0.765, 0.3711, 0.5435], ["O", 0.9721, 0.7789, 0.9669], ["O", 0.9907, 0.5746, 0.699], ["O", 0.8503, 0.7533, 0.6841], ["O", 0.877, 0.0074, 0.9009], ["O", 0.5149, 0.4856, 0.6153], ["Hf", 0.322, 0.7176, 0.8693], ["O", 0.1033, 0.5952, 0.0833], ["O", 0.7944, 0.8931, 0.378], ["Zr", 0.4436, 0.2495, 0.219], ["O", 0.3086, 0.3139, 0.1151], ["O", 0.9416, 0.0311, 0.2572], ["Zr", 0.3903, 0.4124, 0.9685], ["O", 0.5714, 0.6466, 0.1755], ["O", 0.1428, 0.9308, 0.3444], ["Zr", 0.2524, 0.6742, 0.1622], ["O", 0.3919, 0.9378, 0.4585]]}, "run_times": ["r²SCAN and HSE06 on the channel's crystal in our DFT code (8 atoms): 44 s on 16 vCPUs (Intel Xeon).", "melt, quench and vibrations of the glass with PET-MAD, 6 runs (99 atoms): 1,718 to 1,877 s each on 4 vCPUs (AMD EPYC).", "r²SCAN relaxation of the glass in our DFT code, 6 runs (99 atoms): 141 to 843 s each on 16 vCPUs (AMD EPYC, Intel Xeon).", "levels of the glass in our DFT code, once with HSE06 and twice with dielectric-dependent PBE0, 6 runs (99 atoms): 269 to 452 s each on 16 vCPUs (AMD EPYC).", "melt and quench of the insulator on the channel with PET-MAD, 10 runs (224 atoms): 1,155 to 3,379 s each on 16 vCPUs (AMD EPYC).", "r²SCAN relaxation of the stack in our DFT code, 10 runs (224 atoms): 191 to 580 s each on 16 vCPUs (AMD EPYC, Intel Xeon)."]}